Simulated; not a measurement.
{"formula": "V2AlC", "space_group": "P6_3/mmc", "property": "the elastic constants, and the bulk, shear and Young's moduli", "method": {"name": "small strains, starting from the crystal as relaxed in r²SCAN", "program": "VASP 6.6.1", "run_in": "r²SCAN", "as_run": ["VASP strained the relaxed crystal, in r²SCAN."], "in_general": "The cell is strained slightly along each independent direction, its atoms are relaxed, and the elastic constants are read from the stresses, in the ground state's own method and magnetic order. The moduli are Hill's means for a dense polycrystal at 0 K. They say how a perfect crystal gives at first, and nothing of when it yields or breaks. Our DFT code, VASP or ABINIT gives the forces and stresses, and our own scripts fit the constants to them. Outside our DFT code they also relax the atoms, and they correct VASP's stress for its cutoff."}, "notes": ["VASP strained the relaxed crystal, in r²SCAN."], "structure": {"cell": {"a": 2.885, "c": 13.113}, "sites": [["V", "4f", "1/3", "2/3", 0.5856], ["Al", "2c", "1/3", "2/3", 0.25], ["C", "2a", 0, 0, 0]], "relaxed_in": "r²SCAN", "starting_structure": "a calculated one from the Materials Project"}, "values": {"bulk_modulus_in_GPa": 186, "shear_modulus_in_GPa": 138, "Young's_modulus_in_GPa": 333}, "notes_on_the_results": {"notes": ["Elastic constants in GPa (atoms relaxed under strains of about 2%, x along a and y in the plane of a and b): C₁₁ = 354, C₁₂ = 88.0, C₁₃ = 111, C₃₃ = 346, C₄₄ = 158.", "A polycrystal, by Hill's mean: bulk modulus 186 GPa, shear modulus 138 GPa, Young's modulus 333 GPa, Poisson's ratio 0.20."]}, "run_times": {"this_calculation": ["The learned potential PET-OMat, finite-difference Hessian to precondition DFT's relaxation, 4 runs (8 atoms): 7 to 9 s each on 4 vCPUs (AMD EPYC), summing to 32 s.", "VASP, r²SCAN relaxation in a fixed cell for the elastic constants, 2 runs (8 atoms, 3,174 k-points): 7.3 min (2 steps) and 13 min (3 steps) on 16 vCPUs.", "VASP, r²SCAN relaxation in a fixed cell for the elastic constants, 2 runs (8 atoms, 3,174 k-points, 3 steps): 29 to 33 min each on 32 vCPUs.", "Together these used 39 vCPU-hours."]}}